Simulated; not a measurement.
{"formula": "CuMnFeO4", "space_group": "P4_122", "property": "relaxed structure and formation energy", "method": {"name": "r²SCAN+U (U = 3 eV on Cu, 1.7 eV on Mn and 2.5 eV on Fe)", "program": "dft", "known_error": "On oxides, oxysalts and halides of mono- and divalent Cu in our tests, each left out of the fit of its elements' energies, it missed measured formation enthalpies by 0.02 eV per atom on average. Its competing phases and elements may have used any of our builds. Put on one zero, their energies agreed within 0.13 meV per atom in nine of ten, but about one magnetic run in fifty ended in another state."}, "notes": ["A learned potential took the relaxation's first steps, and DFT finished it. No distortion of lower symmetry was looked for, except any that an order of spins or orbitals brings, so the crystal may be unstable against one.", "The hull is built from a list of measured and predicted phases of these elements, in the same method. Most of those were relaxed by a learned potential and then loosely by DFT, which in a few left the potential's cell as it was.", "The energies of the metals with a U, and of O₂, F₂ and Cl₂, each have a shift that is fitted to measured formation enthalpies.", "A label such as O1 counts that element's sites, in the structure's order.", "The formation energy is relative to Cu's fitted energy, Mn's fitted energy, Fe's fitted energy and O₂'s fitted energy.", "Our list of phases has no other structure of this formula, so none was compared.", "In our tests on oxides, the gap in r²SCAN with a U missed measured ones by 0.5 eV on average, and was about as often too wide as too narrow.", "r²SCAN+U can choose the wrong magnetic order, or give one to a crystal that really has none."], "structure": {"cell": {"a": 5.927, "c": 8.349}, "sites": [["Cu", "4c", 0.2535, 0.2535, 0.375], ["Mn", "4a", 0, 0.244, 0], ["Fe", "4b", 0.5, 0.2444, 0], ["O", "8d", 0.0198, 0.238, 0.7692], ["O", "8d", 0.2377, 0.4627, 0.9921]], "relaxed_in": "r²SCAN+U (U = 3 eV on Cu, 1.7 eV on Mn and 2.5 eV on Fe)", "before_relaxation": {"source": "a calculated one from the Open Quantum Materials Database", "space_group": "P4_122", "cell": {"a": 5.893, "c": 8.327}, "sites": [["Cu", "4c", 0.2492, 0.2492, 0.375], ["Mn", "4a", 0, 0.2478, 0], ["Fe", "4b", 0.5, 0.2503, 0], ["O", "8d", 0.0199, 0.2429, 0.7652], ["O", "8d", 0.2427, 0.4734, 0.9922]]}}, "values": {"formation_energy_eV_per_atom": -1.524, "energy_above_hull_meV_per_atom": 37, "band_gap_eV": 0.53, "gap_is_direct": false, "least_direct_gap_eV": 0.61, "density_g_per_cm3": 5.4, "volume_Å3_per_atom": 10.47, "magnetic_order": "ferrimagnetic", "kind_of_order_is_decided_in_this_method": true, "net_moment_μB_per_formula_unit": 2.0, "dimensions_of_bonding": 3, "is_polar": false, "nearest_neighbours_Å": {"Mn–O": 1.92, "Cu–O": 2.02, "Fe–O": 2.02}, "neighbours": {"Cu": "4 O at 2.02 Å [CuO₄ tetrahedron]", "Mn": "6 O (2 at 1.92, 2 at 1.93 and 2 at 1.94 Å) [MnO₆ octahedron, angles 82 to 97°]", "Fe": "6 O (2 at 2.02, 2 at 2.03 and 2 at 2.05 Å) [FeO₆ octahedron, angles 80 to 101°]", "O1": "2 Mn at 1.93 and 1.94 Å, 1 Cu at 2.02 Å and 1 Fe at 2.05 Å", "O2": "1 Mn at 1.92 Å, 1 Cu at 2.02 Å and 2 Fe at 2.02 and 2.03 Å"}, "shortest_distances_of_other_pairs_Å": {"Mn–Mn": 2.92, "Mn–Fe": 2.96, "Fe–Fe": 2.99, "Cu–Fe": 3.45, "Cu–Mn": 3.47, "Cu–Cu": 3.59}, "lowest_mixture_of_other_formulas": [{"formula": "Fe2O3", "space_group": "R-3c", "share_of_atoms": 0.357, "formation_energy_eV_per_atom": -1.703, "structure_is_from": "the Materials Project"}, {"formula": "Mn2O3", "space_group": "Pbca", "share_of_atoms": 0.357, "formation_energy_eV_per_atom": -2.018, "structure_is_from": "the Materials Project"}, {"formula": "CuO", "space_group": "C2/c", "share_of_atoms": 0.286, "formation_energy_eV_per_atom": -0.813, "structure_is_from": "the Materials Project"}], "energy_above_that_mixture_meV_per_atom": 37}, "notes_on_the_results": {"notes": ["Through its 4 O, Cu shares corners with 6 Mn and 6 Fe. Through its 6 O, Mn shares edges with 2 Mn and 4 Fe, and corners with 6 Cu. Through its 6 O, Fe shares edges with 4 Mn and 2 Fe, and corners with 6 Cu.", "Occupations of the d shells' natural orbitals, out of 1 for each spin, with U = 3 eV on Cu and 2.5 eV on Fe and 1.7 eV on Mn: Cu, majority 1.00, 0.99 × 2, 0.98 × 2 and minority 0.98 × 2, 0.94 × 2, 0.93; Mn, majority 0.99 × 3, 0.55 × 2 and minority 0.29 × 2, 0.12, 0.11, 0.10; Fe, majority 1.00 × 3, 0.99 × 2 and minority 0.28, 0.27, 0.11, 0.08, 0.07.", "The band gap is indirect, from Γ to a point near k = (0, 0, 0.28). At their nearest, the two edges' k-points lie 0.21 Å⁻¹ apart. Both edges of the gap belong to the minority spin. The least direct gap within one spin lies at a point near k = (0, 0, 0.17). Here k is in the reciprocal axes of the conventional cell."]}, "run_times": {"relaxation_and_ground_state": ["The learned potential PET-OMat, first guess at the structure, which DFT may not use (28 atoms): 12 s on 4 vCPUs (AMD EPYC).", "r²SCAN+U single point, 5 runs (28 atoms): from 38 s (64 k-points, light settings) to 47 s (64 k-points, spin-polarised, light settings) on 4 vCPUs (AMD EPYC), summing to 3.6 min.", "r²SCAN+U single point, 38 runs (spin-polarised): from 15 s (28 atoms, 64 k-points, light settings) to 47 s (28 atoms, 256 k-points) on 16 vCPUs (AMD EPYC), summing to 17 min.", "r²SCAN+U relaxation, 3 runs (28 atoms, 64 k-points, spin-polarised): from 28 s (5 steps) to 41 s (6 steps) on 16 vCPUs (AMD EPYC), summing to 1.8 min.", "r²SCAN+U search for the lowest filling of the orbitals (28 atoms, 8 k-points, spin-polarised, light settings): 2.0 min on 4 vCPUs (AMD EPYC).", "r²SCAN+U single point with band energies, 2 runs (28 atoms, 150 k-points, spin-polarised): 33 s (bands at 10 k-points) and 53 s (bands at 67 k-points) on 16 vCPUs (AMD EPYC).", "Together these used 5.7 vCPU-hours."]}}